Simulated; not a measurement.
{"kind": "a ferroelectric domain wall's energy and its barrier to moving", "material": "CdSe", "phase": "wurtzite (P6₃mc), whose non-polar parent has flat hexagonal layers. That phase is assumed, and needn't be the stable one, nor switch in practice", "condition": "a bulk crystal strained across its polar axis, by −3% in both directions, with c relaxed, as in a film", "wall": "180° wall on (11-20), the armchair inversion boundary", "method": "Plane-wave PAW DFT at 0 K, with no applied field and no zero-point energy, in our DFT code, whose builds are named with the runs below. The main method is r²SCAN+rVV10, on whose forces the structures were relaxed. The periodic cell has 60 sites and two walls, and is 31 Å long. Its first two vectors are the single domain's, and its third was free, under that domain's own stress, so that the energies are enthalpies. The two domains were joined at a plane and relaxed, from 3 starts. The learned potential PET-MAD then relaxed 15 shaken or shifted copies of one wall, and DFT tried 1 of the other forms that it found. The step is a climbing elastic band of 7 images, on which one wall moves by 2.09 Å to its next like place, everywhere at once. PET-MAD relaxed 4 starting paths, and DFT 2 of them, with steps that the potential proposed. All that was done again in r²SCAN and PBEsol, each from its own relaxed crystal. The values in LDA and HSE06 are single points on the main method's structures, stretched to each one's own lattice, which tend to agree better than separate relaxations would. Our DFT code's energies are on a 3×3×1 k-mesh through Γ, where the relaxations had it shifted, at a cutoff of 450 eV (300 in HSE06). Its search for lower electronic states was on for each of those points, which were closed shells, without spin. A real wall moves far more easily, by small nuclei and with the help of heat.", "numerical_checks": "In a few early wurtzites and PbTiO₃, VASP's wall energies and barriers on the same structures lay within 3% of these. In 19 walls a search three times as wide changed no energy by over 0.1%, and lowered no barrier by over 3.4 mJ/m² (7%). In short cells of 17 wurtzites and PbTiO₃ the RPA's wall energies lay 3 to 14% over r²SCAN's, and its barriers within 9%. In AgI, CuI and CuBr its energies were 25 to 290% higher, and its barriers up to 41%. In nine fluorites its energies lay within 3%, but for the Pbca wall's, which were about 10 mJ/m² (35 to 71%) lower, and its barriers were up to 54% higher. In longer cells GaN's values moved by under 1%, and the energy and barrier of PbTiO₃'s 90° wall by 1.5 and 11%.", "series": ["The 180° wall on (11-20), the armchair inversion boundary, in bulk CdSe that is strained across its polar axis, changing the biaxial strain"], "lab_check": "No measured barrier or binding energy was found, nor any directly measured wall energy, so those are unchecked. The main method met five of six marks on walls' structure and gap, which were set beforehand. At GaN's (10-10) wall one domain's Ga layers lie 7.5 pm along c from the other's N layers, against a measured 8 ± 1 (7% less), and the wall expands by 4.7 pm, against 0 ± 4, which is the miss (1.7% of the planes' spacing; Labat et al., doi:10.1021/acsnano.5b03857). That plane is lower than (11-20), as is seen. The gap there is unchanged within 0.4%, where luminescence suggests a fall of 0.55% (arXiv:1607.04036). That met its mark only barely, so small changes of a gap shouldn't be trusted. In GaN with 31% Sc, the steps between facing columns are 2% larger for the metals, and 15% smaller for N, than those imaged in a film that its authors modelled at that share (arXiv:2312.08645).", "wall_energy_mJ_per_m2": {"r²SCAN+rVV10": 159.5, "r²SCAN": 139.0, "PBEsol": 135.5, "LDA": 160.2, "HSE06": 128.8}, "barrier_to_one_step_mJ_per_m2": {"r²SCAN+rVV10": 120.1, "r²SCAN": 117.7, "PBEsol": 127.5, "LDA": 138.1, "HSE06": 118.5}, "agreement": "The methods agree on the sign of the wall's energy, and span 20% of the largest value. The methods agree on the sign of the barrier, and span 15% of the largest value.", "frame": "The wall lies in the xy plane, with the domain A above it and B below, and a step moves it upwards, so that B grows. From the non-polar parent, A's cations are shifted against its anions towards +x, and B's towards −x, and at a 90° wall both towards +z as well. A row is a line of atoms along x.", "in_r²SCAN+rVV10": {"single_domain": {"lattice_Å": {"a": 4.187, "c": 7.245}, "tensile_stress_GPa": {"a": -2.6, "c": 0.0}, "change_of_polarisation_as_the_wall_passes_by_Berry_phases_µC_per_cm2": 108.8}, "expansion_across_the_wall_pm": 15, "offset_of_A's_cation_lattice_from_B's_along_x_and_y_pm": [128, 0], "rows_across_the_wall": {"columns": "element, height above the wall (Å), shift along x (Å) from the middle of its three anions in the basal plane and the two along c", "rows": ["Cd -7.3 -0.994", "Cd -7.3 -0.994", "Cd -5.2 -1.004", "Cd -5.2 -1.004", "Cd -3.1 -0.995", "Cd -3.1 -0.995", "Cd -1.0 -0.849", "Cd -1.0 -0.849", "Cd 1.0 0.848", "Cd 1.0 0.848", "Cd 3.1 0.997", "Cd 3.1 0.997", "Cd 5.2 1.004", "Cd 5.2 1.004", "Cd 7.3 0.997", "Cd 7.3 0.997"]}, "bonds_and_charges": {"about": "An ion's neighbours are the counter-ions within 1.27 times the mean of its three shortest bonds.", "in_a_domain": {"Cd": {"ions_by_number_of_neighbours": {"4": 2}, "shortest_mean_longest_bond_Å": [2.614, 2.617, 2.625], "least_and_most_Bader_charge": [0.81, 0.81]}, "Se": {"least_and_most_Bader_charge": [-0.81, -0.81]}}, "within_2.9_Å_of_the_wall": {"Cd": {"ions_by_number_of_neighbours": {"4": 4}, "shortest_mean_longest_bond_Å": [2.58, 2.616, 2.651], "least_and_most_Bader_charge": [0.81, 0.81]}, "Se": {"least_and_most_Bader_charge": [-0.82, -0.82]}}, "the_same_at_the_top_of_the_step": {"Cd": {"ions_by_number_of_neighbours": {"3": 1, "4": 5}, "shortest_mean_longest_bond_Å": [2.56, 2.607, 2.698], "least_and_most_Bader_charge": [0.81, 0.82]}, "Se": {"least_and_most_Bader_charge": [-0.88, -0.8]}}}, "step": {"wall's_area_in_the_cell_Å2": 52.5, "images'_energies_meV": [0, 29, 244, 393, 257, 393, 246, 29, 0], "share_of_the_step's_dipole_by_formal_charges": [0.0, 0.02, 0.15, 0.31, 0.5, 0.7, 0.85, 0.98, 1.0], "furthest_move": "Cd, by 1.29 Å", "order": "The cell's 2 moving rows go one after another.", "field_that_would_tilt_every_image_below_the_start_to_first_order_MV_per_cm": 22.0}}, "in_r²SCAN": {"lattice_Å": {"a": 4.21, "c": 7.271}, "tensile_stress_GPa": {"a": -2.6, "c": 0.0}, "change_of_polarisation_as_the_wall_passes_by_Berry_phases_µC_per_cm2": 106.9}, "in_PBEsol": {"lattice_Å": {"a": 4.174, "c": 7.215}, "tensile_stress_GPa": {"a": -2.6, "c": 0.0}, "change_of_polarisation_as_the_wall_passes_by_Berry_phases_µC_per_cm2": 108.5}, "band_edges": {"about": "On the k-mesh, with the potentials lined up in the middles of the domains.", "r²SCAN+rVV10": {"gap_of_a_single_domain_eV": 0.991, "gap_of_the_cell_with_walls_eV": 1.042, "shifts_of_its_valence_and_conduction_edges_eV": [0.01, 0.06]}, "HSE06": {"gap_of_a_single_domain_eV": 1.455, "gap_of_the_cell_with_walls_eV": 1.51, "shifts_of_its_valence_and_conduction_edges_eV": [0.01, 0.06]}}, "structure_in_r²SCAN+rVV10": {"about": "The atoms within 5.5 Å of the plane where the domains were joined, in Å.", "cell": [[7.245, 0.0, 0.0], [0.0, 7.252, 0.0], [0.0, 3.624, 31.689]], "atoms": ["Cd -0.739 2.321 -5.310", "Cd 2.884 4.690 -5.310", "Se 0.261 4.736 -5.289", "Se 3.884 2.276 -5.289", "Cd -0.727 5.962 -3.193", "Cd 2.896 1.049 -3.193", "Se 0.279 1.113 -3.223", "Se 3.902 5.898 -3.223", "Cd -0.733 2.374 -1.193", "Cd 2.890 4.637 -1.193", "Se 0.243 4.761 -1.101", "Se 3.866 2.250 -1.101", "Cd 0.548 5.998 1.208", "Cd 4.170 1.013 1.208", "Se -0.428 1.134 1.114", "Se 3.194 5.877 1.114", "Cd 0.546 2.337 3.201", "Cd 4.169 4.674 3.201", "Se -0.461 4.739 3.241", "Se 3.162 2.272 3.241", "Cd 0.557 5.945 5.332", "Cd 4.179 1.066 5.332", "Se -0.443 1.108 5.296", "Se 3.179 5.904 5.296"]}, "run_times": ["r²SCAN+rVV10 relaxation of the unit cell in our DFT code, with starts or steps proposed by the learned potential PET-MAD, and its Berry phases, 2 runs (4 atoms): 41 to 94 s each on 8 vCPUs (AMD EPYC, Intel Xeon).", "r²SCAN+rVV10 relaxations and elastic bands of a clean wall in our DFT code, with starts or steps proposed by the learned potential PET-MAD (60 atoms): 1,997 s on 16 vCPUs (Intel Xeon 6975P-C).", "r²SCAN+rVV10 single points in our DFT code, with a search for lower electronic states (60 atoms): 150 s on 16 vCPUs (Intel Xeon 6975P-C).", "LDA relaxation of the unit cell in our DFT code, with starts or steps proposed by the learned potential PET-MAD, and its Berry phases, 2 runs (4 atoms): 55 to 145 s each on 8 vCPUs (AMD EPYC, Intel Xeon).", "LDA single points in our DFT code, with a search for lower electronic states (60 atoms): 177 s on 16 vCPUs (Intel Xeon).", "HSE06 relaxation of the unit cell in our DFT code, with starts or steps proposed by the learned potential PET-MAD, 2 runs (4 atoms): 63 to 76 s each on 8 vCPUs (Intel Xeon).", "HSE06 single points in our DFT code, with a search for lower electronic states (60 atoms): 1,558 s on 16 vCPUs (Intel Xeon).", "r²SCAN relaxation of the unit cell in our DFT code, with starts or steps proposed by the learned potential PET-MAD, and its Berry phases, 2 runs (4 atoms): 60 to 85 s each on 8 vCPUs (AMD EPYC, Intel Xeon).", "r²SCAN relaxations and elastic bands of a clean wall in our DFT code, with starts or steps proposed by the learned potential PET-MAD (60 atoms): 2,801 s on 16 vCPUs (AMD EPYC 9755).", "r²SCAN single points in our DFT code, with a search for lower electronic states (60 atoms): 217 s on 16 vCPUs (Intel Xeon).", "PBEsol relaxation of the unit cell in our DFT code, with starts or steps proposed by the learned potential PET-MAD, and its Berry phases, 2 runs (4 atoms): 73 to 83 s each on 8 vCPUs (AMD EPYC, Intel Xeon).", "PBEsol relaxations and elastic bands of a clean wall in our DFT code, with starts or steps proposed by the learned potential PET-MAD (60 atoms): 1,403 s on 16 vCPUs (Intel Xeon).", "PBEsol single points in our DFT code, with a search for lower electronic states (60 atoms): 48 s on 16 vCPUs (AMD EPYC)."]}